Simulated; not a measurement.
{"formula": "Ca3PdSi3", "space_group": "Cmcm", "property": "relaxed structure and formation energy", "method": {"name": "r²SCAN", "program": "dft", "known_error": "On alloys and other crystals with few anions or none in our tests, it missed measured formation enthalpies by 0.05 eV per atom and volumes by 1.5% on average. Its competing phases and elements may have used any of our builds. Put on one zero, their energies agreed within 0.13 meV per atom in nine of ten, but about one magnetic run in fifty ended in another state."}, "notes": ["A learned potential took the relaxation's first steps, and DFT finished it. No distortion of lower symmetry was looked for, except any that an order of spins or orbitals brings, so the crystal may be unstable against one.", "The hull is built from a list of measured and predicted phases of these elements, in the same method. Most of those were relaxed by a learned potential and then loosely by DFT, which in a few left the potential's cell as it was.", "In our tests the cohesive energies of 22 transition metals missed by 0.4 eV per atom on average, and a compound carries its elements' errors in proportion.", "The states at the Fermi level are averaged over about 0.1 eV.", "A label such as Ca1 counts that element's sites, in the structure's order.", "The formation energy is relative to fcc Ca, fcc Pd (ferromagnetic in r²SCAN, unlike the real metal; the moments lower that metal by about 10 meV per Pd atom) and diamond Si.", "Our list of phases has no other structure of this formula, so none was compared."], "values": {"formation_energy_eV_per_atom": -0.662, "energy_above_hull_meV_per_atom": 43, "cohesive_energy_eV_per_atom": 4.14, "band_gap_eV": 0.0, "states_at_fermi_level_per_eV_per_atom": 0.29, "unenhanced_sommerfeld_coefficient_mJ_per_K2_per_mol_of_atoms": 0.69, "density_g_per_cm3": 3.44, "volume_Å3_per_atom": 21.42, "magnetic_order": "none", "dimensions_of_bonding": 3, "is_polar": false, "nearest_neighbours_Å": {"Si–Si": 2.49, "Pd–Si": 2.53, "Ca–Si": 3.02}, "neighbours": {"Ca1": "7 Si (2 at 3.02, 4 at 3.10 and 1 at 3.18 Å), 2 Pd at 3.32 Å and 6 Ca (2 at 3.64 and 4 at 3.65 Å)", "Ca2": "6 Si (2 at 3.02 and 4 at 3.09 Å), 3 Pd (1 at 3.25 and 2 at 3.48 Å) and 5 Ca (2 at 3.52, 1 at 3.64 and 2 at 3.65 Å)", "Pd": "4 Si at 2.53 Å and 8 Ca (2 at 3.25, 2 at 3.32 and 4 at 3.48 Å)", "Si1": "2 Si at 2.49 Å (116° apart) and 7 Ca (6 at 3.02 and 1 at 3.18 Å)", "Si2": "2 Si at 2.49 and 2.79 Å, 2 Pd at 2.53 Å and 6 Ca (4 at 3.09 and 2 at 3.10 Å)"}, "lowest_mixture_of_other_formulas": [{"formula": "CaSi", "space_group": "Cmcm", "share_of_atoms": 0.381, "formation_energy_eV_per_atom": -0.609, "structure_is_from": "the Materials Project"}, {"formula": "Ca3Pd2Si2", "space_group": "Pbcm", "share_of_atoms": 0.333, "formation_energy_eV_per_atom": -0.791, "structure_is_from": "Alexandria"}, {"formula": "Ca2PdSi3", "space_group": "P6/mmm", "share_of_atoms": 0.286, "formation_energy_eV_per_atom": -0.733, "structure_is_by_analogy": true}], "energy_above_that_mixture_meV_per_atom": 43}, "structure": {"cell": {"a": 4.234, "b": 10.673, "c": 13.274}, "sites": [["Ca", "4c", 0, 0.0123, 0.25], ["Ca", "8f", 0, 0.276, 0.6038], ["Pd", "4a", 0, 0, 0], ["Si", "4c", 0, 0.3104, 0.25], ["Si", "8f", 0, 0.4346, 0.0909]], "relaxed_in": "r²SCAN", "before_relaxation": {"source": "a calculated one from the Alexandria database", "space_group": "Cmcm", "cell": {"a": 4.245, "b": 10.716, "c": 13.313}, "sites": [["Ca", "4c", 0, 0.012, 0.25], ["Ca", "8f", 0, 0.2767, 0.6038], ["Pd", "4a", 0, 0, 0], ["Si", "4c", 0, 0.3095, 0.25], ["Si", "8f", 0, 0.4345, 0.0918]]}}, "notes_on_the_results": {"notes": ["The relaxed crystal is itself among the listed phases, one from Alexandria.", "No moments survive from a start with parallel spins.", "It has no gap, as the valence and conduction bands overlap, by at least 0.33 eV."]}, "run_times": {"relaxation_and_ground_state": ["The learned potential PET-MAD, first guess at the structure, which DFT may not use (14 atoms): 10 s on 4 vCPUs (Intel Xeon).", "r²SCAN single point, 4 runs (14 atoms): from 10 s (180 k-points, light settings) to 92 s (180 k-points, spin-polarised, light settings) on 4 vCPUs (AMD EPYC), summing to 2.2 min.", "r²SCAN relaxation (14 atoms, 180 k-points, 5 steps): 21 s on 4 vCPUs (AMD EPYC 9R45).", "r²SCAN single point with band energies (14 atoms, 180 k-points, bands at 147 k-points): 3 s on one H100 GPU.", "r²SCAN single point with band energies, 2 runs (14 atoms, 180 k-points): 54 s (bands at 50 k-points) and 1.8 min (bands at 531 k-points) on 4 vCPUs (Intel Xeon).", "Together these used 22 vCPU-minutes and 3 s of an H100."]}}